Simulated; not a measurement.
{"formula": "Li8Hg3", "space_group": "R-3m", "property": "orbital make-up of the electronic states", "method": {"name": "r²SCAN, with Löwdin's projections of the states", "program": "our DFT code", "known_error": "In our tests on 61 crystals, our DFT code and VASP agreed within 0.05 eV on a centre and 1 point on a share nine times in ten, but another choice of orbitals often changes a share by 10 to 60% of itself, and typically moves a centre by 0.1 eV, or by 0.3 for an early metal's d and 0.7 for a metal's p."}, "notes": ["Our DFT code projects the states on free atoms' orbitals, made orthogonal by Löwdin's method, and our own script averages over energy, so counts and shares are approximate.", "A shell's centre is the mean energy of the middle 80% of its filled states, over all its element's atoms, and its marks are the means around their 10% and 90% points. Its count includes its share of the bonds, so a formally empty shell has one too.", "Energies are from the Fermi level, and states are counted down to −17 eV. A shell may have gaps between its marks, so its centre is a mean and needn't be a level. Weight in a distant band can pull a mark far out, and the centre too.", "Densities of states are of both spins, and are converged to about 5%, except beside narrow peaks and in dips. Those at the Fermi level are averaged over about 0.1 eV, so beside a steep edge they take in its tail.", "These states are calculated without spin–orbit coupling, which would split Hg 5d."], "caution": "Some of these results are doubtful; see the notes after them.", "structure": {"cell": {"a": 4.592, "c": 31.082}, "sites": [["Li", "6c", 0, 0, 0.0899], ["Li", "6c", 0, 0, 0.1803], ["Li", "6c", 0, 0, 0.2713], ["Li", "6c", 0, 0, 0.3631], ["Hg", "3a", 0, 0, 0], ["Hg", "6c", 0, 0, 0.452]], "relaxed_in": "r²SCAN", "starting_structure": "a calculated one from the Open Quantum Materials Database"}, "values": {"filled_shells": {"Hg 5d": {"electrons_per_atom": 10.0, "centre_eV": -7.52, "lower_mark_eV": -7.8, "upper_mark_eV": -7.2}}, "states_at_the_fermi_level_per_eV_per_atom": 0.36, "mean_states_per_eV_per_atom_in_ranges_from_the_fermi_level": {"−1.5 to 0 eV": 0.34, "−0.3 to 0 eV": 0.4, "0 to 0.3 eV": 0.37, "0 to 1.5 eV": 0.31}, "shares_at_the_fermi_level_percent": {"Hg 5d": 1, "the rest": 99}, "states_at_the_fermi_level_per_eV_per_atom_of_its_element": {"Hg 5d": 0.01}}, "ground_state": {"method": "r²SCAN", "program": "our DFT code", "energy_above_hull_meV_per_atom": 4, "magnetic_order": "none"}, "notes_on_the_results": {"notes": ["Within 1.5 eV of the Fermi level the density of states, per eV and atom and averaged over about 0.1 eV, is highest (0.40) at −0.15 eV. Within 1.5 eV of the Fermi level it is lowest (0.24) at the upper end of that range.", "The rest of the states lies in shells that aren't named, such as most elements' outer s, or in no orbital, as between the atoms. At the Fermi level it is so large that the named shells are a poor description. Most metals' empty p shells aren't projected on, so their neighbours' counts and shares take in part of that weight."]}, "run_times": {"this_property": ["Our DFT code, r²SCAN single point with density of states (11 atoms, 9×9×9 k-mesh, 17×17×17 k-mesh for the density of states): 26 s on 16 vCPUs (Intel Xeon)."]}}